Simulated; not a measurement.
{"formula": "TiZn", "space_group": "Pmma", "property": "magnetic ground state among collinear orders", "method": {"name": "r²SCAN", "program": "dft", "known_error": "On metals with no moment on V to Ni or in an f shell in our tests, it told rightly whether a magnet has a net moment or is an antiferromagnet in 4 of 7, gave moments to 7 of 18 that have no magnetic order, and made weak magnets' moments several times too large. Its competing phases and elements may have used any of our builds. Put on one zero, their energies agreed within 0.13 meV per atom in nine of ten, but about one magnetic run in fifty ended in another state."}, "notes": ["The moments are spins alone, and a site's is that within a sphere whose radius is about 0.4 of its atom's shortest bond.", "r²SCAN can give a metal moments that are too large, or that the real one lacks, and can choose the wrong order."], "caution": "Some of these results are doubtful; see the notes after them.", "structure": {"cell": {"a": 4.458, "b": 2.929, "c": 4.742}, "sites": [["Ti", "2e", 0.25, 0, 0.1786], ["Zn", "2f", 0.25, 0.5, 0.6717]], "relaxed_in": "r²SCAN", "starting_structure": "a calculated one from the Open Quantum Materials Database"}, "values": {"magnetic_order": "antiferromagnetic", "kind_of_order_is_decided_in_this_method": true, "net_moment_μB_per_formula_unit": 0.0, "site_moments_μB": {"Ti": [0.92, -0.92]}, "list_of_orders": [{"order": "the ground state's order (spins opposed in none of the Ti–Ti pairs at 2.79 Å, none at 2.92 Å, all at 3.80 Å and all at 4.76 Å)", "energy_meV_per_magnetic_atom": -11.2}, {"order": "parallel spins", "energy_meV_per_magnetic_atom": 0}, {"order": "spins opposed in none of the Ti–Ti pairs at 2.79 Å, all at 2.92 Å, all at 3.80 Å and all at 4.76 Å", "energy_meV_per_magnetic_atom": 9.2}, {"order": "spins opposed in none of the Ti–Ti pairs at 2.79 Å, all at 2.92 Å, none at 3.80 Å and none at 4.76 Å", "energy_meV_per_magnetic_atom": 10.5}, {"order": "spins opposed in all of the Ti–Ti pairs at 2.79 Å, none at 2.92 Å, none at 3.80 Å and all at 4.76 Å (0.6 μB on Ti)", "energy_meV_per_magnetic_atom": 35}]}, "ground_state": {"method": "r²SCAN", "program": "dft", "energy_above_hull_meV_per_atom": 25}, "notes_on_the_results": {"notes": ["By their coarse meshes of k-points, the list's energies can be several meV off.", "The crystal lies 25 meV per atom above another structure of this formula, one built by analogy with a form of TiHg, in space group P4/mmm.", "Spins are parallel out to 2.93 Å, and opposed in all of the Ti–Ti pairs at 3.78 Å and in none at 4.05 Å. The spins form (001) layers 1.7 to 3.0 Å apart, two up and two down.", "This is the lowest state found from 13 collinear starts. The list's distances and energies, per Ti, are from rougher runs with fewer k-points, on the structure relaxed from parallel spins. With the two compared states relaxed and with the full k-points, this state lies 12.7 meV per Ti below parallel spins. The list leaves out further states, from +16.9 up."]}}